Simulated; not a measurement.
{"formula": "RbNa2Si17", "space_group": "Fd-3m", "property": "electric field gradients and quadrupole couplings", "method": {"name": "r²SCAN", "program": "dft", "known_error": "In our tests on 74 crystals, 83 quadrupole couplings of various elements lay typically 10% from the measured ones, and within 25% four times in five, though small ones can be far off."}, "notes": ["The gradients are for atoms at rest. Vzz is the tensor's principal value of largest size. A coupling is the size of eQVzz/h, for the isotope's tabulated quadrupole moment Q (Stone, IAEA, INDC(NDS)-0833, 2021). A site's number counts its element's sites in the structure's order."], "caution": "Some of these results are doubtful; see the notes after them.", "values": {"sites": {"Rb": {"Vzz_1e21_V_per_m2": 0.0}, "Na": {"Vzz_1e21_V_per_m2": -0.23, "asymmetry": 0.0, "Vzz_axis": "along ⟨111⟩ (towards a neighbouring Si)", "isotope": "23Na", "quadrupole_coupling_size_MHz": 0.578, "highest_NQR_line_MHz": 0.289}, "Si1": {"Vzz_1e21_V_per_m2": 0.0}, "Si2": {"Vzz_1e21_V_per_m2": -0.12, "asymmetry": 0.0}, "Si3": {"Vzz_1e21_V_per_m2": 0.43, "asymmetry": 0.42}}}, "structure": {"origin_choice": 2, "cell": {"a": 14.747}, "sites": [["Rb", "8a", 0.125, 0.125, 0.125], ["Na", "16d", 0.5, 0.5, 0.5], ["Si", "8b", 0.375, 0.375, 0.375], ["Si", "32e", 0.2826, 0.2826, 0.2826], ["Si", "96g", 0.0676, 0.0676, 0.8704]], "relaxed_in": "r²SCAN", "starting_structure": "a measured one from the Crystallography Open Database"}, "ground_state": {"method": "r²SCAN", "program": "dft", "energy_above_hull_meV_per_atom": 0, "magnetic_order": "none"}, "notes_on_the_results": {"notes": ["Among the atoms of Na, Vzz lies along 4 different directions.", "At Si2 and Si3, a coarser mesh of k-points may change the gradient by up to a quarter, or by 0.04 × 10²¹ V/m² where it is small.", "The remaining notes are on the crystal's structure and ground state.", "The ground state's Fermi level lies about 0.9 eV above a gap of about 1.0 eV, with 6 electrons between them for every 40 atoms."]}, "run_times": {"this_property": ["r²SCAN single point with electric field gradients, 2 runs (40 atoms): 7 s (4×4×4 k-mesh) and 9 s (5×5×5 k-mesh) on 16 vCPUs (AMD EPYC)."]}}